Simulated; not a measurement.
{"what": "One Ar atom of 15 eV hits bare Cu(111), along the normal, as an ion from a plasma would", "aimed_at": "point 1 of an evenly scattered sequence", "series": "Other records change one of the energy, the projectile, the angle, the aim and the surface.", "method": "Born–Oppenheimer dynamics on r²SCAN forces from plane-wave PAW DFT in VASP, at a cutoff of 400 eV, with the PAW files Cu and Ar_GW, the Γ point, Gaussian smearing of 0.2 eV and no dipole correction. Our script moved the atoms by velocity Verlet, with a varying time step. The slab was relaxed in r²SCAN, to forces of 0.03 eV/Å, and starts at rest, with no thermal or zero-point motion. The Ar arrives as a neutral atom with 15 eV far from the surface, and stands for an ion that has been neutralised on its way in. The atoms at the slab's back are on weak springs, with friction and a mass of at least 16 daltons, so that they take up the shock as a deep solid would. Atoms over 5.2 Å to the side of the first contact have a weaker friction, which takes up what would have spread sideways, unless the projectile has touched them or they're off their sites. Spin-polarised states are tried as atoms come loose, but only for H and for those with two or more unpaired electrons when free, and not always for fast ones, which can be taken out from 1 Å beyond a bond's length. If a trial's state is lower, and the atom or group that gains the moment is loose, that gets the difference back as motion, having been pulled back by too high a state. Otherwise the difference is lost. Whatever comes clear of the slab is taken out of the cell, and its energy is corrected for the rest of its way by calculating it and the slab apart. The run ends 60 fs after the last atom had 1 eV or was on its way out, or at a limit of time or steps. It goes on for up to 510 fs after the hardest collision while a halogen, or a projectile heavier than He, is driven in and most of the energy is potential, since it may then rebound. If a bond has changed, an atom other than H is over 2 Å from its place, or the slab has gained or lost an atom, it's then relaxed with its back held, which is a sudden quench.", "surface": "The slab was cut from the bulk crystal, with 5 atomic layers. The lowest 2 are held at the bulk's places. For this impact it was repeated sideways, to 2.58 times the area. The cell is Cu₁₅₅, over 170 Å², and 8.2 Å thick. Here only 31 atoms count as its back, and the rest are free.", "known_errors": "This is one trajectory, and no yield or mean. The first collision changes smoothly with the aim and the energy, but what leaves and what damage stays can change wholly with a shift of a few tenths of an Å, as a real surface's vibrations would bring. The surface is undamaged, where one under a plasma is soon disordered. The electrons stay in their ground state, so an ion's neutralisation energy and any heating of the electrons are left out. The usual cells' sizes and frictions were tested with the learned potential NEP89 and a ZBL repulsion, on 780 impacts of Ar at 25 to 75 eV on 13 surfaces, against cells of about 800 to 1,500 atoms, which for the amorphous ones were wider but no deeper. The projectile's fate was the same in 97%, and the energy that it kept differed by a mean 0.4% of the impact's. Where either cell lost an atom off its top, both lost as many in about 70%. The counts of broken bonds differed by 28% of their mean. In r²SCAN this method passed our check against measured scattering and trapping of noble gases on Pt and W, which doesn't test damage or sputtering. For Xe of 4 to 14 eV on Pt(111), the 89 of 96 trajectories that left at the measured angles lost a mean 47% of their energy, against 53% measured at 800 K (Rettner, Barker and Bethune, Phys. Rev. Lett. 67, 2183 (1991), read off a later replot). Their mean error was 11% of the loss, and 34% of its larger changes, of which 94% had the right sign. That met the mark that we had set beforehand. Of He atoms of 8, 15 and 25 eV on W(100), in a narrower cell of 64 atoms with the c(2×2) reconstruction, 0 of 32, 4 of 32, 9 of 32 weren't reflected, which a thin slab and a short run overstate, against 1%, 6%, 20% measured (van Gorkum and Kornelsen, Radiat. Eff. 52, 25 (1980)). That met the mark that we had set beforehand.", "depths": "Depths count down from the host's top, which is the highest atom of its own elements in the slab at rest, outside any loose molecule, and are negative above that. Bonds are judged by distance.", "first_atoms_near_the_line_of_flight_in_r²SCAN": [{"atom": "Cu", "depth_Å": 0.0, "off_the_line_by_Å": 0.71, "bonded_to": "9 Cu", "its_shortest_bond_Å": 2.51, "Bader_charge_e": -0.03}, {"atom": "Cu", "depth_Å": 0.0, "off_the_line_by_Å": 1.9, "bonded_to": "9 Cu", "its_shortest_bond_Å": 2.51, "Bader_charge_e": -0.03}, {"atom": "Cu", "depth_Å": 0.0, "off_the_line_by_Å": 1.96, "bonded_to": "9 Cu", "its_shortest_bond_Å": 2.51, "Bader_charge_e": -0.03}, {"atom": "Cu", "depth_Å": 2.08, "off_the_line_by_Å": 0.74, "bonded_to": "12 Cu", "its_shortest_bond_Å": 2.51, "Bader_charge_e": 0.03}], "outcome_in_r²SCAN": "The Ar is reflected, and keeps 3.76 eV (25.1% of its energy). Nothing else leaves within 205 fs. No bond is left broken or new.", "the_trajectory_in_r²SCAN": {"fs": 205, "steps": 68, "the_projectile's_greatest_depth_Å": -1.1, "its_closest_approaches_Å": {"Cu": 1.56}, "what_came_clear": [{"what": "Ar", "through": "the top", "clear_after_fs": 142, "kinetic_energy_far_away_eV": 3.76, "degrees_from_the_normal": 30, "turned_by_degrees": 150, "cost_of_the_rest_of_its_way_when_taken_out_eV": 0.02}], "greatest_kinetic_energy_of_one_of_the_slab's_atoms_eV": {"Cu": {"in_the_trajectory": 7.24, "from_a_head-on_collision_of_two_free_atoms": 14.22}}, "where_the_energy_is_at_the_end_eV": {"the_motion_of_all_that_left": 3.76, "the_motion_of_all_that_stayed": 5.46, "potential_energy": 3.73, "taken_up_by_friction": 1.91, "lost_by_the_total's_error": 0.14}, "some_steps": {"columns": ["fs", "the projectile's depth, Å", "its kinetic energy, eV", "its nearest atom, Å", "the slab's kinetic energy, eV", "the potential energy, eV"], "rows": [[1.3, -3.94, 15.02, "Cu 4.01", 0.0, -0.03], [8.9, -3.29, 14.97, "Cu 3.37", 0.0, -0.02], [16.6, -2.64, 14.74, "Cu 2.74", 0.0, 0.18], [24.4, -1.99, 13.61, "Cu 2.12", 0.01, 1.28], [33.1, -1.36, 6.62, "Cu 1.60", 0.8, 7.49], [35.2, -1.25, 4.09, "Cu 1.56", 1.94, 8.93], [53.0, -1.17, 2.24, "Cu 2.04", 6.56, 6.11], [70.6, -1.59, 3.08, "Cu 2.38", 6.69, 5.08], [86.8, -2.14, 3.59, "Cu 2.91", 4.43, 6.87], [102.3, -2.7, 3.75, "Cu 3.43", 4.72, 6.38], [117.5, -3.27, 3.79, "Cu 3.76", 3.8, 7.21], [132.7, -3.83, 3.79, "Cu 4.17", 3.5, 7.38], [174.8, null, null, null, 3.76, 6.06]]}}, "the_hardest_collision": {"about": "The step with the greatest force on the projectile, before anything had left. Its potential energy counts from the slab at rest and the projectile far away, and is a single point in each method on r²SCAN's structures. ", "fs": 35.2, "depth_Å": -1.25, "nearest_atom": "Cu", "distance_Å": 1.56, "r²SCAN_force_eV_per_Å": 31.7, "the_projectile's_kinetic_energy_eV": 4.09, "potential_energy_eV": {"r²SCAN": 8.93, "r²SCAN+rVV10": 8.72, "PBEsol": 8.43, "RPBE": 9.93}, "the_methods'_spread": "1.50 eV, which is 10% of the impact's energy"}, "starting_structure": {"about": "36 atoms at and beneath the first contact, relaxed in r²SCAN. All places are in Cartesian Å, with x and y from the aim, and z from the host's top. The line of flight crosses x = y = 0 at z = 2.00.", "cell": [[13.081, 5.035, 0.0], [-10.901, 8.811, 0.0], [0.0, 0.0, 22.2]], "atoms": ["Cu -0.71 -0.04 0.00", "Cu 1.46 1.22 0.00", "Cu 1.47 -1.31 0.00", "Cu -0.72 2.47 0.00", "Cu -0.72 -2.56 0.00", "Cu -2.90 1.22 0.00", "Cu -2.89 -1.30 0.00", "Cu 3.65 -0.04 0.00", "Cu 1.47 3.74 0.00", "Cu 1.47 -3.82 0.00", "Cu 3.65 2.48 0.00", "Cu 3.65 -2.56 0.00", "Cu -2.90 3.74 0.00", "Cu -2.89 -3.82 0.00", "Cu -0.71 4.99 0.00", "Cu -5.08 -0.04 0.00", "Cu -0.71 -5.07 0.00", "Cu 0.74 -0.04 -2.08", "Cu -1.44 1.22 -2.08", "Cu -1.44 -1.30 -2.08", "Cu 0.74 2.48 -2.08", "Cu 0.74 -2.56 -2.08", "Cu 2.92 1.22 -2.08", "Cu 2.92 -1.30 -2.08", "Cu -3.61 -0.04 -2.08", "Cu -1.44 3.74 -2.08", "Cu -1.44 -3.82 -2.08", "Cu -3.62 2.47 -2.08", "Cu -3.63 -2.56 -2.08", "Cu 2.92 3.74 -2.08", "Cu 2.92 -3.82 -2.08", "Cu 0.01 1.22 -4.16", "Cu 0.01 -1.30 -4.15", "Cu -2.17 -0.04 -4.16", "Cu 2.20 -0.04 -4.16", "Cu -2.16 2.48 -4.16"]}, "run_times": ["r²SCAN relaxation in VASP (155 atoms): 2,697 s on 32 vCPUs (Intel Xeon).", "single points of a free atom or molecule in VASP, in several spin states (r²SCAN) (1 atoms): 32 s on 16 vCPUs (AMD EPYC).", "a leg of a r²SCAN trajectory in VASP, 2 runs (156 atoms): 6,819 to 12,249 s each on 32 vCPUs (AMD EPYC, Intel Xeon).", "single points in VASP (r²SCAN, r²SCAN+rVV10, PBEsol, RPBE), 2 runs (155 to 156 atoms): 920 to 1,386 s each on 32 vCPUs (AMD EPYC, Intel Xeon).", "single points of a free atom or molecule in VASP, in several spin states (r²SCAN, r²SCAN+rVV10, PBEsol, RPBE) (1 atoms): 54 s on 16 vCPUs (AMD EPYC).", "r²SCAN single point in VASP, with Bader's charges by critic2 (155 atoms): 992 s on 32 vCPUs (Intel Xeon)."]}